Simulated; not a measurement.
{"material": "P6/mmm VB₂(10-12) on Pmmn Cu₃Al(001)", "family": "joints between two conductors", "design": {"substrate": "Cu3Al", "film": "VB2", "fit": 1}, "method": "One abrupt interface between two stoichiometric slabs in vacuum, at 0 K, with the film strained to the substrate. Indices are on the axes of each space group's standard setting. Each crystal was relaxed beforehand in r²SCAN+rVV10 in VASP. The learned potential PET-MAD ranked its faces and endings, and with D3 chose the arrangement, and but for magnetic metals and some other magnets set the film's thinning and inner displacements and each slab's far face, which DFT holds as they are. r²SCAN+rVV10 in our DFT code (PAW, 480 eV, dipole correction) relaxed up to 6 Å on each side of the interface, and the same atoms of each slab alone, for up to three pairs of endings. The values are those of the pair with the highest work of separation less the cost of its two cuts, which is the potential's less what the bare slabs gain in DFT.", "check_against_measurements": {"summary": "The works were compared with published values for 30 pairs. The 6 pairs of solid elements, whose values rest on estimated surface energies, were 0.27 J/m² off (root mean square), but the 24 of a metal on a carbide, nitride or boride, mostly measured as liquid drops and then raised by 28% (the median by which the solid metals' calculated surface energies exceed their liquids' measured surface tensions), were 1.3 J/m² too high on average, and their differences hardly beat predicting none (1.15 against 1.26 J/m²). The work functions of 41 faces, nearly all of elements, were 0.31 eV off, and 0.11 eV too low on average. Works between other compounds, and the distance, are unchecked. About a fifth of the library was added after this comparison: most of its magnets, ordered alloys and semimetals, every crystal of over 24 atoms, and those with Pr, Nd or a noble gas.", "properties": {"work of separation": {"bar": "missed, with an error in a change of 1.18 J/m², against a bar of 0.45 and 1.44 for predicting no change", "least_change_taken_as_resolved": "1.45 J/m²"}, "contact potential": {"bar": "missed, with an error in a change of 0.41 eV, against a bar of 0.30 and 0.82 for predicting no change", "least_change_taken_as_resolved": "0.45 eV"}}}, "warnings": ["Nothing tests how far the two crystals would react in time, or whether this interface could be grown. Other faces, endings or oxygen contents can give very different values."], "caution": "Some of these results are doubtful; see the notes after them.", "substrate": {"formula": "Cu3Al", "space_group": "Pmmn", "lattice_lengths_A": [4.175, 5.096, 4.498], "face": "(001)", "cells_in_the_ending": 1, "outer_planes_before_relaxing": "Cu₂, CuAl at 0.8 Å, CuAl at 2.3 Å", "on_the_relaxed_bare_face": "each element's outermost atom lies at a depth of 0.0 Å for Cu and 0.5 Å for Al", "bare_work_function_eV": 4.84}, "film": {"formula": "VB2", "space_group": "P6/mmm", "lattice_lengths_A": [2.986, 2.986, 3.008], "face": "(10-12)", "cells_in_the_ending": 1, "outer_planes_before_relaxing": "V, B at 0.4 Å, B at 0.9 Å, V at 1.3 Å", "on_the_relaxed_bare_face": "each element's outermost atom lies at a depth of 0.0 Å for V and 0.3 Å for B", "note": "The lattice lengths are the unstrained crystal's, and the bare levels the strained film's.", "bare_work_function_eV": 3.87}, "fit": "6 cells of VB₂(10-12) on 5 of Cu₃Al(001), with [22-4-3] along [110], in 106.4 Å² and 264 atoms; the film is strained by +3.7% and −4.3% in the plane and +0.3% along its normal", "values": {"work_of_separation_J_per_m2": 3.25, "shortest_distance_across_A": 2.09, "contact_potential_eV": -0.97}, "standard_errors": {"work_of_separation_J_per_m2": 0.02, "contact_potential_eV": 0.16}, "definitions": {"work_of_separation_J_per_m2": "The energy to part the interface into two relaxed slabs, with the film still strained.", "shortest_distance_across_A": "The shortest distance between an atom of the substrate and one of the film.", "contact_potential_eV": "The film's work function less the substrate's, on the bare faces that join.", "standard_errors": "Rough allowances for tied endings, a field in a slab, charge in r²SCAN's bands or a semimetal's gap on the k-mesh. They aren't statistical, and leave out the method's own error."}, "search": ["the learned potential PET-MAD, with D3's dispersion, relaxed 32 placings of 4 pairs of endings, and has a work of separation of 3.76 J/m² for this one", "Cu₃Al ends, before relaxing and in one cell of its face, in Cu₂, CuAl at 0.8 Å, CuAl at 2.3 Å", "VB₂ ends, before relaxing and in one cell of its face, in V, B at 0.4 Å, B at 0.9 Å, V at 1.3 Å"], "other_endings": ["in the same DFT with Cu₃Al ending in CuAl, Cu₂ at 0.8 Å, Cu₂ at 2.2 Å, which ranks 0.06 J/m² behind: contact potential −0.64 eV and work of separation 3.20 J/m², with a bare work function of 4.52 eV for Cu₃Al and B–Cu nearest across (its joined cell's furthest atom, of Cu, moved 1.42 Å; less sure, for a rearranged joined cell)", "in the same DFT with VB₂ ending in B, B at 0.4 Å, V at 0.9 Å, B at 1.3 Å, which ranks 0.41 J/m² behind: contact potential +0.31 eV and work of separation 2.82 J/m², with a bare work function of 5.15 eV for VB₂ and B–Cu nearest across (its joined cell's furthest atom, of Cu, moved 0.45 Å)", "another pair of endings ties with the first, in this ranking or in the potential's alone, so its values could have come first"], "bonding": "shortest distance across 2.09 Å (B–Cu, the film's atom first); contacts within 1.17 times their covalent radii and 0.7 Å of both atoms' shortest: B–Cu 13.2 per nm² at 2.09–2.40 Å, V–Cu 19.7 per nm² at 2.34–3.03 Å, B–Al 0.9 per nm² at 2.35 Å, V–Al 5.6 per nm² at 2.65–2.96 Å", "structure": {"cell_A": [[4.175, 5.096, 0.0], [-12.525, 10.192, 0.0], [0.0, 0.0, 36.0]], "symbols": "Cu Cu Cu Al Al Cu Cu Cu Cu Cu Cu Al Al Cu Cu Cu Cu Cu Cu Al Al Cu Cu Cu Cu Cu Cu Al Al Cu Cu Cu Cu Cu Cu Al Al Cu Cu Cu Cu Cu Cu Al Al Cu Cu Cu Cu Cu Cu Al Al Cu Cu Cu Cu Cu Cu Al Al Cu Cu Cu Cu Cu Cu Al Al Cu Cu Cu Cu Cu Cu Al Al Cu Cu Cu Cu Cu Cu Al Al Cu Cu Cu Cu Cu Cu Al Al Cu Cu Cu Cu Cu Cu Al Al Cu Cu Cu Cu Cu Cu Al Al Cu Cu Cu Cu Cu Cu Al Al Cu Cu Cu B B V B B V B B V B B V B B V B B V B B V B B V B B V B B V B B V B B V B B V B B V B B V B B V B B V B B V B B V B B V B B V B B V B B V B B V B B V B B V B B V B B V B B V B B V B B V B B V B B V B B V B B V B B V B B V B B V B B V B B V B B V B B V B B V B B V B B V B B V B B V B B V", "substrate_atoms": 120, "positions_from_the_learned_potential_A": [[-6.26, 11.46, 6.56], [-10.44, 8.93, 6.56], [-8.35, 10.19, 7.16], [-8.35, 12.74, 7.08], [-6.26, 10.19, 8.7], [-6.26, 12.74, 8.72], [-8.35, 11.47, 9.41], [-8.35, 14.01, 9.41], [-6.26, 11.47, 10.89], [-10.44, 8.92, 10.89], [-8.35, 10.19, 11.62], [-8.35, 12.74, 11.63], [-6.26, 10.19, 13.08], [-6.26, 12.74, 13.09], [-8.36, 11.43, 13.82], [-8.36, 14.03, 13.8], [-6.24, 11.47, 15.3], [-10.44, 8.96, 15.31], [-8.35, 10.22, 16.08], [-8.31, 12.69, 15.89], [-6.28, 10.32, 17.6], [-6.45, 12.79, 17.56], [-8.41, 11.53, 18.51], [-9.18, 13.76, 17.76], [-2.09, 6.36, 6.56], [-2.09, 8.93, 6.56], [-4.18, 5.09, 7.16], [-4.18, 7.64, 7.08], [-2.09, 5.1, 8.7], [-2.09, 7.64, 8.72], [-4.18, 6.38, 9.41], [-4.18, 8.91, 9.41], [-2.09, 6.37, 10.89], [-2.09, 8.92, 10.89], [-4.18, 5.1, 11.62], [-4.18, 7.64, 11.63], [-2.09, 5.1, 13.08], [-2.09, 7.64, 13.09], [-4.18, 6.38, 13.79], [-4.15, 8.94, 13.87], [-2.09, 6.43, 15.32], [-2.07, 8.92, 15.44], [-4.12, 5.05, 15.85], [-4.16, 7.68, 16.02], [-2.28, 5.13, 17.5], [-2.13, 7.5, 18.08], [-4.82, 6.16, 17.73], [-4.56, 8.66, 18.46], [-6.26, 6.36, 6.56], [-6.26, 8.93, 6.56], [-4.18, 10.19, 7.16], [-8.35, 7.64, 7.08], [-6.26, 5.1, 8.7], [-6.26, 7.64, 8.72], [-4.18, 11.47, 9.41], [-8.35, 8.91, 9.41], [-6.26, 6.37, 10.89], [-6.26, 8.92, 10.89], [-4.18, 10.19, 11.62], [-8.35, 7.64, 11.63], [-2.09, 10.19, 13.08], [-6.26, 7.64, 13.09], [-4.16, 11.44, 13.84], [-8.37, 8.92, 13.82], [-6.25, 6.33, 15.32], [-6.28, 8.97, 15.24], [-4.16, 10.15, 16.15], [-8.44, 7.65, 15.97], [-2.48, 9.93, 18.4], [-6.46, 7.75, 17.3], [-4.26, 11.53, 18.16], [-8.26, 9.03, 18.16], [-10.44, 11.46, 6.56], [2.09, 3.83, 6.56], [-8.35, 15.29, 7.16], [-0.0, 2.55, 7.08], [-10.44, 10.19, 8.7], [-10.44, 12.74, 8.72], [-0.0, 1.28, 9.41], [-0.0, 3.81, 9.41], [-10.44, 11.47, 10.89], [2.09, 3.82, 10.89], [0.0, 0.0, 11.62], [0.0, 2.55, 11.63], [-10.44, 10.19, 13.08], [2.09, 2.55, 13.09], [0.03, 1.28, 13.86], [0.01, 3.8, 13.85], [-10.45, 11.46, 15.39], [2.06, 3.78, 15.36], [-8.34, 15.28, 16.02], [-0.06, 2.46, 16.19], [-10.5, 10.12, 17.76], [1.66, 2.22, 18.66], [-0.3, 0.88, 18.45], [0.14, 4.01, 18.05], [2.09, 6.36, 6.56], [-2.09, 3.83, 6.56], [-0.0, 5.09, 7.16], [-0.0, 7.64, 7.08], [2.09, 5.1, 8.7], [-2.09, 2.55, 8.72], [-0.0, 6.38, 9.41], [-4.18, 3.81, 9.41], [2.09, 6.37, 10.89], [-2.09, 3.82, 10.89], [0.0, 5.1, 11.62], [0.0, 7.64, 11.63], [2.09, 5.1, 13.08], [-2.09, 2.55, 13.09], [-0.03, 6.37, 13.81], [-4.18, 3.78, 13.82], [2.06, 6.43, 15.15], [-2.05, 3.83, 15.31], [-0.07, 5.15, 15.95], [0.03, 7.7, 16.15], [1.99, 5.42, 17.22], [-1.87, 2.87, 18.46], [0.25, 6.56, 18.26], [-4.25, 3.9, 18.52], [-1.5, 3.07, 29.44], [0.11, 3.45, 29.21], [-0.43, 1.37, 28.63], [3.19, 4.14, 28.47], [-7.75, 14.63, 27.99], [-1.31, 3.91, 27.39], [-1.85, 1.64, 26.99], [-0.26, 1.97, 26.55], [3.37, 4.83, 26.13], [0.07, 3.46, 25.7], [1.65, 3.77, 25.26], [-1.66, 2.37, 24.84], [1.98, 5.24, 24.41], [3.56, 5.55, 23.98], [0.25, 4.15, 23.54], [-0.28, 1.92, 23.1], [1.3, 2.23, 22.65], [2.17, 5.95, 22.28], [-1.17, 4.54, 21.83], [3.22, 4.04, 21.38], [-0.09, 2.64, 20.92], [3.6, 5.54, 20.53], [-11.49, 10.91, 20.05], [-7.89, 13.83, 19.79], [-4.28, 3.92, 29.44], [-2.67, 4.3, 29.21], [0.96, 7.31, 28.63], [0.41, 4.99, 28.47], [1.99, 5.29, 27.99], [-4.09, 4.76, 27.39], [-0.46, 7.58, 26.99], [-3.05, 2.82, 26.55], [0.59, 5.68, 26.13], [-2.71, 4.31, 25.7], [-1.13, 4.62, 25.26], [-0.27, 8.32, 24.84], [-0.81, 6.09, 24.42], [0.78, 6.39, 23.98], [-2.54, 5.0, 23.56], [-3.07, 2.76, 23.11], [-1.48, 3.07, 22.66], [-0.62, 6.79, 22.28], [-3.95, 5.4, 21.82], [0.41, 4.89, 21.37], [-2.89, 3.46, 20.98], [0.76, 6.38, 20.47], [-1.8, 1.56, 20.07], [1.83, 4.58, 19.78], [-2.89, 9.86, 29.44], [-5.46, 5.15, 29.21], [-1.82, 8.16, 28.63], [-2.38, 5.84, 28.47], [-0.79, 6.14, 27.99], [-6.87, 5.61, 27.39], [-3.24, 8.43, 26.99], [-1.65, 8.77, 26.55], [-2.19, 6.53, 26.13], [-5.5, 5.16, 25.7], [-3.92, 5.47, 25.26], [-3.06, 9.17, 24.84], [-3.59, 6.94, 24.41], [-2.01, 7.25, 23.98], [-5.32, 5.85, 23.54], [-1.68, 8.71, 23.1], [-4.27, 3.92, 22.67], [-3.4, 7.65, 22.28], [-6.73, 6.26, 21.78], [-2.37, 5.73, 21.43], [-1.47, 9.41, 20.97], [-2.0, 7.22, 20.51], [-0.43, 7.52, 20.03], [-1.09, 5.31, 19.84], [-5.67, 10.71, 29.44], [-4.07, 11.1, 29.21], [-4.61, 9.01, 28.63], [-5.16, 6.69, 28.47], [-3.58, 6.99, 27.99], [-5.48, 11.56, 27.39], [-6.03, 9.28, 26.99], [-4.44, 9.62, 26.55], [-4.98, 7.38, 26.13], [-4.11, 11.1, 25.7], [-6.7, 6.32, 25.26], [-5.84, 10.02, 24.84], [-6.37, 7.78, 24.41], [-4.79, 8.1, 23.98], [-8.1, 6.7, 23.54], [-4.45, 9.56, 23.1], [-2.87, 9.88, 22.64], [-6.18, 8.49, 22.28], [-5.34, 12.18, 21.82], [-5.14, 6.58, 21.37], [-4.26, 10.27, 20.92], [-4.77, 8.09, 20.52], [-3.16, 8.36, 20.03], [-3.73, 6.18, 19.81], [-8.46, 11.56, 29.44], [-6.85, 11.95, 29.21], [-7.39, 9.86, 28.63], [-7.94, 7.54, 28.47], [-6.36, 7.84, 27.99], [-8.26, 12.41, 27.39], [-8.81, 10.13, 26.99], [-7.22, 10.47, 26.55], [-7.76, 8.23, 26.13], [-6.89, 11.95, 25.7], [-5.31, 12.27, 25.26], [-8.62, 10.87, 24.84], [-9.15, 8.63, 24.42], [-7.57, 8.94, 23.98], [-6.71, 12.65, 23.56], [-7.24, 10.4, 23.11], [-5.65, 10.71, 22.65], [-8.97, 9.34, 22.28], [-8.12, 13.05, 21.82], [-7.94, 7.44, 21.36], [-7.06, 11.09, 20.98], [-7.58, 8.93, 20.44], [-5.98, 9.22, 20.06], [-6.53, 7.12, 19.77], [1.28, 2.22, 29.44], [-9.63, 12.8, 29.21], [-10.17, 10.71, 28.63], [-6.55, 13.48, 28.47], [-9.14, 8.69, 27.99], [1.48, 3.06, 27.39], [-11.6, 10.98, 26.99], [-10.0, 11.32, 26.55], [-10.54, 9.08, 26.13], [-9.67, 12.8, 25.7], [-8.09, 13.11, 25.26], [1.12, 1.52, 24.84], [-7.76, 14.58, 24.42], [-10.35, 9.8, 23.98], [-9.5, 13.5, 23.55], [-10.02, 11.26, 23.11], [-8.44, 11.56, 22.67], [-11.75, 10.2, 22.28], [1.63, 3.71, 21.78], [-6.55, 13.38, 21.44], [-9.8, 11.95, 20.99], [-10.35, 9.77, 20.54], [-8.78, 10.06, 20.02], [-9.47, 7.88, 19.86]], "relaxed_positions_A": [[-6.26, 11.46, 6.56], [-10.44, 8.93, 6.56], [-8.35, 10.19, 7.16], [-8.35, 12.74, 7.08], [-6.26, 10.19, 8.7], [-6.26, 12.74, 8.72], [-8.35, 11.47, 9.41], [-8.35, 14.01, 9.41], [-6.26, 11.47, 10.89], [-10.44, 8.92, 10.89], [-8.35, 10.19, 11.62], [-8.35, 12.74, 11.63], [-6.26, 10.19, 13.08], [-6.26, 12.74, 13.09], [-8.37, 11.43, 13.84], [-8.36, 14.03, 13.83], [-6.25, 11.47, 15.31], [-10.45, 8.96, 15.33], [-8.35, 10.23, 16.11], [-8.3, 12.69, 15.94], [-6.26, 10.31, 17.66], [-6.42, 12.78, 17.61], [-8.4, 11.54, 18.59], [-9.22, 13.77, 17.8], [-2.09, 6.36, 6.56], [-2.09, 8.93, 6.56], [-4.18, 5.09, 7.16], [-4.18, 7.64, 7.08], [-2.09, 5.1, 8.7], [-2.09, 7.64, 8.72], [-4.18, 6.38, 9.41], [-4.18, 8.91, 9.41], [-2.09, 6.37, 10.89], [-2.09, 8.92, 10.89], [-4.18, 5.1, 11.62], [-4.18, 7.64, 11.63], [-2.09, 5.1, 13.08], [-2.09, 7.64, 13.09], [-4.18, 6.39, 13.8], [-4.15, 8.95, 13.87], [-2.09, 6.43, 15.32], [-2.07, 8.92, 15.44], [-4.12, 5.05, 15.86], [-4.18, 7.68, 16.0], [-2.26, 5.11, 17.53], [-2.22, 7.55, 17.82], [-4.76, 6.18, 17.76], [-4.52, 8.66, 18.49], [-6.26, 6.36, 6.56], [-6.26, 8.93, 6.56], [-4.18, 10.19, 7.16], [-8.35, 7.64, 7.08], [-6.26, 5.1, 8.7], [-6.26, 7.64, 8.72], [-4.18, 11.47, 9.41], [-8.35, 8.91, 9.41], [-6.26, 6.37, 10.89], [-6.26, 8.92, 10.89], [-4.18, 10.19, 11.62], [-8.35, 7.64, 11.63], [-2.09, 10.19, 13.08], [-6.26, 7.64, 13.09], [-4.16, 11.45, 13.87], [-8.37, 8.92, 13.84], [-6.26, 6.33, 15.33], [-6.29, 8.94, 15.26], [-4.16, 10.15, 16.17], [-8.46, 7.64, 16.02], [-2.42, 9.94, 18.5], [-6.45, 7.72, 17.35], [-4.23, 11.49, 18.23], [-8.25, 9.02, 18.19], [-10.44, 11.46, 6.56], [2.09, 3.83, 6.56], [-8.35, 15.29, 7.16], [-0.0, 2.55, 7.08], [-10.44, 10.19, 8.7], [-10.44, 12.74, 8.72], [0.0, 1.28, 9.41], [-0.0, 3.81, 9.41], [-10.44, 11.47, 10.89], [2.09, 3.82, 10.89], [0.0, 0.0, 11.62], [0.0, 2.55, 11.63], [-10.44, 10.19, 13.08], [2.09, 2.55, 13.09], [0.04, 1.28, 13.88], [0.02, 3.79, 13.88], [-10.45, 11.46, 15.41], [2.06, 3.78, 15.39], [-8.35, 15.28, 16.06], [-0.06, 2.46, 16.23], [-10.5, 10.11, 17.79], [1.67, 2.21, 18.76], [-0.29, 0.88, 18.5], [0.13, 3.99, 18.12], [2.09, 6.36, 6.56], [-2.09, 3.83, 6.56], [0.0, 5.09, 7.16], [-0.0, 7.64, 7.08], [2.09, 5.1, 8.7], [-2.09, 2.55, 8.72], [0.0, 6.38, 9.41], [-4.18, 3.81, 9.41], [2.09, 6.37, 10.89], [-2.09, 3.82, 10.89], [0.0, 5.1, 11.62], [0.0, 7.64, 11.63], [2.09, 5.1, 13.08], [-2.09, 2.55, 13.09], [-0.03, 6.37, 13.83], [-4.19, 3.78, 13.83], [2.07, 6.42, 15.15], [-2.05, 3.81, 15.32], [-0.09, 5.14, 15.98], [0.04, 7.7, 16.16], [1.96, 5.45, 17.27], [-1.92, 2.82, 18.43], [0.14, 6.56, 18.26], [-4.24, 3.9, 18.61], [-1.5, 3.08, 29.54], [0.1, 3.47, 29.31], [-0.44, 1.38, 28.73], [3.19, 4.15, 28.57], [-7.76, 14.64, 28.09], [-1.31, 3.93, 27.49], [-1.86, 1.65, 27.09], [-0.27, 1.99, 26.65], [3.37, 4.84, 26.23], [0.06, 3.47, 25.8], [1.65, 3.78, 25.36], [-1.67, 2.39, 24.94], [1.97, 5.25, 24.5], [3.56, 5.56, 24.06], [0.25, 4.16, 23.62], [-0.28, 1.93, 23.19], [1.3, 2.24, 22.73], [2.16, 5.95, 22.36], [-1.17, 4.55, 21.89], [3.21, 4.04, 21.45], [-0.09, 2.64, 21.02], [3.59, 5.54, 20.59], [-11.49, 10.91, 20.11], [-7.9, 13.84, 19.85], [-4.29, 3.93, 29.54], [-2.68, 4.32, 29.31], [0.96, 7.33, 28.73], [0.4, 5.0, 28.57], [1.99, 5.3, 28.09], [-4.09, 4.78, 27.49], [-0.47, 7.59, 27.09], [-3.05, 2.84, 26.65], [0.58, 5.69, 26.23], [-2.72, 4.32, 25.8], [-1.14, 4.63, 25.36], [-0.28, 8.33, 24.94], [-0.81, 6.1, 24.5], [0.77, 6.41, 24.06], [-2.54, 5.01, 23.64], [-3.07, 2.77, 23.2], [-1.48, 3.08, 22.74], [-0.62, 6.79, 22.36], [-3.96, 5.41, 21.89], [0.41, 4.88, 21.43], [-2.9, 3.46, 21.07], [0.77, 6.37, 20.52], [-1.79, 1.58, 20.13], [1.83, 4.59, 19.85], [-2.9, 9.87, 29.54], [-5.46, 5.16, 29.31], [-1.83, 8.18, 28.73], [-2.38, 5.85, 28.57], [-0.8, 6.15, 28.09], [-6.88, 5.63, 27.49], [-3.25, 8.44, 27.09], [-1.66, 8.78, 26.65], [-2.2, 6.54, 26.23], [-5.5, 5.17, 25.8], [-3.92, 5.48, 25.36], [-3.06, 9.18, 24.94], [-3.59, 6.95, 24.5], [-2.01, 7.26, 24.07], [-5.33, 5.86, 23.63], [-1.68, 8.73, 23.19], [-4.27, 3.93, 22.75], [-3.4, 7.66, 22.35], [-6.73, 6.27, 21.85], [-2.38, 5.74, 21.51], [-1.48, 9.4, 21.05], [-2.0, 7.22, 20.58], [-0.43, 7.51, 20.09], [-1.1, 5.33, 19.9], [-5.68, 10.72, 29.54], [-4.07, 11.11, 29.31], [-4.61, 9.02, 28.73], [-5.17, 6.7, 28.57], [-3.58, 7.0, 28.09], [-5.49, 11.57, 27.49], [-6.03, 9.29, 27.09], [-4.44, 9.63, 26.65], [-4.98, 7.39, 26.23], [-4.11, 11.11, 25.8], [-6.7, 6.33, 25.36], [-5.84, 10.03, 24.94], [-6.37, 7.8, 24.5], [-4.79, 8.11, 24.06], [-8.1, 6.71, 23.63], [-4.45, 9.58, 23.19], [-2.88, 9.89, 22.72], [-6.18, 8.51, 22.35], [-5.34, 12.19, 21.89], [-5.14, 6.6, 21.44], [-4.26, 10.29, 21.01], [-4.76, 8.11, 20.56], [-3.14, 8.36, 20.08], [-3.73, 6.2, 19.86], [-8.46, 11.57, 29.54], [-6.86, 11.96, 29.31], [-7.39, 9.87, 28.73], [-7.95, 7.55, 28.57], [-6.36, 7.85, 28.09], [-8.27, 12.42, 27.49], [-8.82, 10.14, 27.09], [-7.23, 10.48, 26.65], [-7.77, 8.24, 26.23], [-6.89, 11.96, 25.8], [-5.31, 12.28, 25.36], [-8.63, 10.88, 24.94], [-9.16, 8.64, 24.5], [-7.57, 8.96, 24.07], [-6.72, 12.65, 23.64], [-7.24, 10.42, 23.19], [-5.65, 10.72, 22.74], [-8.97, 9.34, 22.36], [-8.13, 13.05, 21.89], [-7.94, 7.45, 21.42], [-7.07, 11.1, 21.08], [-7.58, 8.93, 20.49], [-5.97, 9.25, 20.12], [-6.53, 7.13, 19.84], [1.28, 2.23, 29.54], [-9.64, 12.81, 29.31], [-10.18, 10.72, 28.73], [-6.56, 13.5, 28.57], [-9.15, 8.7, 28.09], [1.47, 3.08, 27.49], [-11.6, 10.99, 27.09], [-10.01, 11.33, 26.65], [-10.55, 9.09, 26.23], [-9.68, 12.81, 25.8], [-8.1, 13.13, 25.36], [1.11, 1.54, 24.94], [-7.77, 14.59, 24.5], [-10.36, 9.81, 24.07], [-9.5, 13.5, 23.63], [-10.02, 11.27, 23.2], [-8.44, 11.57, 22.75], [-11.75, 10.2, 22.35], [1.63, 3.71, 21.85], [-6.55, 13.39, 21.51], [-9.81, 11.94, 21.07], [-10.34, 9.77, 20.6], [-8.78, 10.06, 20.08], [-9.46, 7.91, 19.91]], "largest_force_eV_per_A": 0.044}, "notes_on_the_results": {"warnings": ["The joined cell has rearranged, moving an atom of Cu in Cu₃Al by 1.3 Å, and another search could end elsewhere."]}, "run_times": ["structure search with the learned potential PET-MAD and D3 (264 atoms): 669 s on 16 vCPUs (AMD EPYC).", "r²SCAN+rVV10 relaxation of a slab in our DFT code, 7 runs (120 to 264 atoms): 175 to 1,496 s each on 16 vCPUs (AMD EPYC).", "r²SCAN+rVV10 single point of a slab in our DFT code, 3 runs (264 atoms): 311 to 1,328 s each on 60 vCPUs (AMD EPYC, Intel Xeon).", "r²SCAN+rVV10 single point of a slab in our DFT code, 4 runs (120 to 144 atoms): 95 to 188 s each on 16 vCPUs (AMD EPYC, Intel Xeon)."]}